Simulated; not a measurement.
{"formula": "Ba2IrGa6", "space_group": "P-3m1", "property": "relaxed structure and formation energy", "method": {"name": "r²SCAN", "program": "dft", "known_error": "On alloys and other crystals with few anions or none in our tests, it missed measured formation enthalpies by 0.05 eV per atom and volumes by 1.5% on average. Its competing phases and elements may have used any of our builds. Put on one zero, their energies agreed within 0.13 meV per atom in nine of ten, but about one magnetic run in fifty ended in another state."}, "notes": ["The values with spin–orbit coupling rest on a further run, with no atom moved. All the others leave it out.", "The hull is built from a list of measured and predicted phases of these elements, in the same method. Most of those were relaxed by a learned potential and then loosely by DFT, which in a few left the potential's cell as it was.", "In our tests the cohesive energies of 22 transition metals missed by 0.4 eV per atom on average, and a compound carries its elements' errors in proportion.", "The states at the Fermi level are averaged over about 0.1 eV.", "The formation energy is relative to bcc Ba, fcc Ir and α-Ga.", "Our list of phases has no other structure of this formula, so none was compared."], "caution": "Some of these results are doubtful; see the notes after them.", "values": {"formation_energy_eV_per_atom": -0.457, "energy_above_hull_meV_per_atom": 110, "cohesive_energy_eV_per_atom": 3.59, "band_gap_eV": 0.0, "states_at_fermi_level_per_eV_per_atom": 0.39, "unenhanced_sommerfeld_coefficient_mJ_per_K2_per_mol_of_atoms": 0.91, "density_g_per_cm3": 6.85, "volume_Å3_per_atom": 23.85, "magnetic_order": "none", "formation_energy_with_spin_orbit_eV_per_atom": -0.455, "band_gap_with_spin_orbit_eV": 0.0, "states_at_fermi_level_with_spin_orbit_per_eV_per_atom": 0.39, "dimensions_of_bonding": 3, "is_polar": false, "nearest_neighbours_Å": {"Ir–Ga": 2.5, "Ba–Ga": 3.4}, "neighbours": {"Ba": "12 Ga (6 at 3.40, 3 at 3.43 and 3 at 3.57 Å)", "Ir": "6 Ga at 2.50 Å", "Ga": "1 Ir at 2.50 Å, 4 Ga (2 at 2.67 and 2 at 3.02 Å) and 4 Ba (2 at 3.40, 1 at 3.43 and 1 at 3.57 Å)"}, "shortest_distances_of_other_pairs_Å": {"Ba–Ir": 3.99}, "lowest_mixture_of_other_formulas": [{"formula": "BaIrGa3", "space_group": "Imma", "share_of_atoms": 0.556, "formation_energy_eV_per_atom": -0.593, "structure_is_from": "OQMD"}, {"formula": "BaGa4", "space_group": "I4/mmm", "share_of_atoms": 0.278, "formation_energy_eV_per_atom": -0.509, "structure_is_from": "the Materials Project"}, {"formula": "BaGa2", "space_group": "P6/mmm", "share_of_atoms": 0.167, "formation_energy_eV_per_atom": -0.577, "structure_is_from": "the Materials Project"}], "energy_above_that_mixture_meV_per_atom": 110}, "structure": {"cell": {"a": 6.644, "c": 5.616}, "sites": [["Ba", "2d", "1/3", "2/3", 0.1952], ["Ir", "1a", 0, 0, 0], ["Ga", "6i", 0.1517, 0.8483, 0.6803]], "relaxed_in": "r²SCAN", "before_relaxation": {"source": "a calculated one from the Alexandria database", "space_group": "P-3m1", "cell": {"a": 6.702, "c": 5.588}, "sites": [["Ba", "2d", "1/3", "2/3", 0.1986], ["Ir", "1a", 0, 0, 0], ["Ga", "6i", 0.156, 0.844, 0.6837]]}}, "notes_on_the_results": {"notes": ["DFT reaches this structure both by itself and after a learned potential has taken the relaxation's first steps. No distortion of lower symmetry was looked for, except any that an order of spins or orbitals brings, so the crystal may be unstable against one.", "In a separate calculation of its elastic constants at 0 K, a strain lowered the structure's energy, so it came out mechanically unstable. These values are for it undistorted.", "No lower state came from starting with parallel or opposed spins."]}, "run_times": {"relaxation_and_ground_state": ["The learned potential PET-MAD, first guess at the structure, which DFT may not use (9 atoms): 15 s on 4 vCPUs (AMD EPYC).", "r²SCAN single point, 9 runs (9 atoms): from 12 s (189 k-points, light settings) to 35 s (486 k-points) on 4 vCPUs (Intel Xeon), summing to 2.7 min.", "r²SCAN single point, 3 runs (18 atoms, spin-polarised, light settings): from 7 s (108 k-points) to 10 s (144 k-points) on 16 vCPUs (AMD EPYC), summing to 26 s.", "r²SCAN relaxation (9 atoms, 180 k-points, 10 steps): 9 s on 16 vCPUs (AMD EPYC).", "r²SCAN relaxation (9 atoms, 80 k-points, 4 steps): 20 s on 4 vCPUs (Intel Xeon).", "r²SCAN single point with band energies (9 atoms, 243 k-points, bands at 142 k-points): 14 s on 16 vCPUs (Intel Xeon).", "r²SCAN single point with density of states (9 atoms, 5×5×5 k-mesh, 10×10×10 k-mesh for the density of states): 5 s on 16 vCPUs (AMD EPYC).", "r²SCAN+SOC single point with density of states (9 atoms, 5×5×5 k-mesh, 10×10×10 k-mesh for the density of states): 17 s on 16 vCPUs (AMD EPYC).", "Together these used 32 vCPU-minutes."]}}